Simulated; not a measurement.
{"formula": "Hf8C4N", "space_group": "R-3m", "property": "relaxed structure and formation energy", "method": {"name": "r²SCAN", "program": "dft", "known_error": "On alloys and other crystals with few anions or none in our tests, it missed measured formation enthalpies by 0.05 eV per atom and volumes by 1.5% on average. Its competing phases and elements may have used any of our builds. Put on one zero, their energies agreed within 0.13 meV per atom in nine of ten, but about one magnetic run in fifty ended in another state."}, "notes": ["A learned potential took the relaxation's first steps, and DFT finished it. No distortion of lower symmetry was looked for, except any that an order of spins or orbitals brings, so the crystal may be unstable against one.", "The values with spin–orbit coupling rest on a further run, with no atom moved. All the others leave it out.", "The hull is built from a list of measured and predicted phases of these elements, in the same method. Most of those were relaxed by a learned potential and then loosely by DFT, which in a few left the potential's cell as it was.", "In our tests the cohesive energies of 22 transition metals missed by 0.4 eV per atom on average, and a compound carries its elements' errors in proportion.", "The states at the Fermi level are averaged over about 0.1 eV.", "A label such as Hf1 counts that element's sites, in the structure's order.", "The formation energy is relative to hcp Hf, graphite and N₂ molecules."], "structure": {"cell": {"a": 3.267, "c": 63.117}, "sites": [["Hf", "6c", 0, 0, 0.062], ["Hf", "6c", 0, 0, 0.1884], ["Hf", "6c", 0, 0, 0.312], ["Hf", "6c", 0, 0, 0.4387], ["C", "6c", 0, 0, 0.1251], ["C", "6c", 0, 0, 0.3751], ["N", "3a", 0, 0, 0]], "relaxed_in": "r²SCAN", "before_relaxation": {"source": "a calculated one, made by putting other elements into a structure from the Materials Project or the Crystallography Open Database and relaxing it with the learned potential PET-OMat", "space_group": "R-3m", "cell": {"a": 3.273, "c": 63.508}, "sites": [["Hf", "6c", 0, 0, 0.0612], ["Hf", "6c", 0, 0, 0.1888], ["Hf", "6c", 0, 0, 0.3123], ["Hf", "6c", 0, 0, 0.4386], ["C", "6c", 0, 0, 0.1249], ["C", "6c", 0, 0, 0.3751], ["N", "3a", 0, 0, 0]]}}, "values": {"formation_energy_eV_per_atom": -0.981, "energy_above_hull_meV_per_atom": 50, "cohesive_energy_eV_per_atom": 7.61, "band_gap_eV": 0.0, "states_at_fermi_level_per_eV_per_atom": 0.41, "unenhanced_sommerfeld_coefficient_mJ_per_K2_per_mol_of_atoms": 0.97, "density_g_per_cm3": 12.72, "volume_Å3_per_atom": 14.96, "magnetic_order": "none", "formation_energy_with_spin_orbit_eV_per_atom": -0.981, "band_gap_with_spin_orbit_eV": 0.0, "states_at_fermi_level_with_spin_orbit_per_eV_per_atom": 0.42, "dimensions_of_bonding": 3, "is_polar": false, "nearest_neighbours_Å": {"Hf–C": 2.26, "Hf–N": 2.32}, "neighbours": {"Hf1, Hf2 and Hf4": "3 C at 2.26 to 2.27 Å and 12 Hf at 3.13 to 3.33 Å", "Hf3": "3 C at 2.29 Å, 3 N at 2.32 Å and 12 Hf (3 at 3.18, 6 at 3.27 and 3 at 3.29 Å) [HfC₃N₃ octahedron]", "C1 and C2": "6 Hf at 2.26 to 2.29 Å", "N": "6 Hf at 2.32 Å"}, "lowest_mixture_of_other_formulas": [{"formula": "Hf3C2", "space_group": "Fddd", "share_of_atoms": 0.641, "formation_energy_eV_per_atom": -0.929, "structure_is_from": "Alexandria"}, {"formula": "Hf3N", "space_group": "P6_322", "share_of_atoms": 0.205, "formation_energy_eV_per_atom": -1.051, "structure_is_from": "Alexandria"}, {"formula": "Hf3C2N", "space_group": "Immm", "share_of_atoms": 0.154, "formation_energy_eV_per_atom": -1.428, "structure_is_from": "Alexandria"}], "energy_above_that_mixture_meV_per_atom": 50}, "notes_on_the_results": {"notes": ["Through their 3 C, Hf1, Hf2 and Hf4 each share edges with 3 Hf, and corners with 9 Hf (Hf–C–Hf 92 to 180°). Through its 3 C and 3 N, Hf3 shares edges with 12 Hf, and corners with 6 Hf (Hf–C/N–Hf 180°).", "Another structure of this formula, one from Alexandria in space group R-3m too but with its atoms arranged differently, lies 40 meV per atom below the crystal. That structure has a formation energy of −1.021 eV per atom and 15.0 Å³ per atom, and is listed with 13 atoms in its primitive cell. On its own mesh of k-points, that structure's gap is zero in r²SCAN.", "No lower state came from starting with parallel spins."]}, "run_times": {"relaxation_and_ground_state": ["The learned potential PET-MAD, first guess at the structure, which DFT may not use (13 atoms): 9 s on 4 vCPUs (Intel Xeon).", "r²SCAN single point, 4 runs (13 atoms): from 13 s (256 k-points, light settings) to 48 s (529 k-points) on 4 vCPUs (Intel Xeon), summing to 1.7 min.", "r²SCAN single point (13 atoms, 256 k-points, spin-polarised, light settings): 13 s on 16 vCPUs (Intel Xeon).", "r²SCAN relaxation (13 atoms, 256 k-points, 5 steps): 7 s on 16 vCPUs (AMD EPYC).", "r²SCAN relaxation (13 atoms, 529 k-points, 3 steps): 27 s on 4 vCPUs (AMD EPYC 9R45).", "r²SCAN single point with band energies (13 atoms, 289 k-points, bands at 148 k-points): 17 s on 4 vCPUs (AMD EPYC 9R05).", "r²SCAN single point with density of states (13 atoms, 100 k-points, 800-point k-mesh for the density of states): 38 s on 4 vCPUs (Intel Xeon Platinum 8488C).", "r²SCAN+SOC single point with density of states (13 atoms, 100 k-points, 800-point k-mesh for the density of states): 1.7 min on 4 vCPUs (Intel Xeon 6975P-C).", "Together these used 25 vCPU-minutes."]}}